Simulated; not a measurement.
{"material": "monolayer MoSSe (S side down) on Nb₂CS₂", "family": "contacts to monolayer semiconductors", "design": {"channel": "S-down-MoSSe", "contact": "Nb2CS2", "face": null}, "system": "monolayer MoSSe (S side down) on Nb₂CS₂", "channel": "MoSSe (S side down)", "contact": "Nb₂CS₂", "contact_structure": "sulfur-ended MXene", "contact_face": "(0001)", "method": "One unstrained sheet on a slab of the contact, relaxed in r²SCAN+rVV10 by our DFT code, with 0.1 eV of Gaussian smearing, from a structure that the learned potential PET-MAD had chosen and relaxed. The free sheet's HSE06 band edges, with spin–orbit shifts from r²SCAN in VASP, are placed by the electrostatic potential at the sheet's innermost atoms. The values are the cells' weighted mean.", "check_against_measurements": {"summary": "Against published spectra of 18 monolayers on clean conductors (such as those of Bruix et al.), hole barriers were 0.20 eV off (root mean square, and 0.64 at worst), and the change from one channel to another 0.13 eV off, while three monolayer transistors' electron barriers (Xing et al. and Liu et al.) were 0.16 to 0.63 eV under the calculated ones. The change from one contact to another is much less sure: in those spectra it was 0.23 eV off, no better than predicting no change (0.20), and in devices, mostly of thicker flakes that were calculated as one sheet, it was 0.34 eV off against 0.42, a gain that rests on one laboratory's series, with only 5 of 14 large calculated changes measured at half their size or more. One more measured contact gave no result, as its relaxation didn't settle. A later comparison, with one spectrum each of MoSSe, WSSe, PtTe₂, phosphorene, arsenene and PbI₂ (such as that of Sakano et al.), was worse: their hole barriers were 0.38 eV off (0.73 for phosphorene), and a change of channel 0.41 eV, against 0.73 for predicting none. Beyond those, only the dichalcogenides of Mo and W, PtSe₂, InSe and GaSe were compared. The other properties, the metallic compounds and most of the other contacts weren't.", "properties": {"electron barrier": {"bar": "missed, with an error of 0.23 eV in a change of contact in spectra, against 0.20 for predicting no change, though it met the bar in devices and, over all the spectra, for a change of channel", "least_change_taken_as_resolved": "0.45 eV"}, "hole barrier": {"bar": "missed, with an error of 0.23 eV in a change of contact in spectra, against 0.20 for predicting no change, though it met the bar in devices and, over all the spectra, for a change of channel", "least_change_taken_as_resolved": "0.45 eV"}}, "failed": {"a barrier's change between two contacts, against spectra": "an error in a change of 0.23 eV, against a bar of 0.40 and 0.20 for predicting no change, though it beat that against devices"}}, "limits": "This is an ideal, clean and static contact to an undoped sheet, unlike a metal that is evaporated straight onto one. The free sheet's edges are moved rigidly, which leaves out the contact's screening of the gap and the mixing of their states. Barriers read from transistors can be far lower. Only pure Fe, Co and Ni have spin, and no charge density wave is looked for, though a contact's free top layer can relax into one. The sheet can shift one thin slab's work function by up to about 0.3 eV.", "notes": ["its edges are moved with the potential at its middle, so once carriers enter a band that lies on one side, the barriers can be off by about 0.3 eV"], "definitions": "The electron barrier is the sheet's conduction edge less the Fermi level, and the hole barrier the Fermi level less its valence edge. The spacing is between the two facing planes of atoms. The work of separation parts the two without letting either relax.", "free_sheet": {"structure": "Janus 2H", "lattice_A": [3.237, 3.237], "ionisation_energy_eV": 6.376, "electron_affinity_eV": 4.429}, "values": {"electron_barrier_eV": 1.155, "hole_barrier_eV": 0.792, "work_function_of_slab_underside_eV": 5.783, "vacuum_level_change_on_adding_sheet_eV": -0.933, "rigid_work_of_separation_J_per_m2": 0.364, "spacing_between_outer_planes_A": 3.083}, "cells": [{"contact_thickness": "2 layers", "contact_strains": [-0.0129, -0.0129], "area_A2": 9.07, "weight": 0.68, "values": {"electron_barrier_eV": 1.081, "hole_barrier_eV": 0.867, "work_function_of_slab_underside_eV": 5.715, "vacuum_level_change_on_adding_sheet_eV": -0.94, "rigid_work_of_separation_J_per_m2": 0.39, "spacing_between_outer_planes_A": 3.002}, "largest_force_eV_per_A": 0.004, "structure_from_learned_potential": {"cell_A": [[3.237, 0.0, 0.0], [-1.618, 2.803, 0.0], [0.0, 0.0, 35.005]], "symbols": ["Mo", "S", "Se", "S", "Nb", "C", "Nb", "S", "S", "Nb", "C", "Nb", "S"], "positions_A": [[0.005, 0.007, 26.322], [0.006, 1.877, 24.794], [0.005, 1.876, 28.005], [-0.002, 0.002, 21.661], [1.618, 0.934, 20.022], [-0.002, 1.871, 18.824], [-0.001, 0.001, 17.624], [1.618, 0.934, 15.986], [0.0, 0.0, 12.68], [1.618, 0.934, 11.041], [0.0, 1.869, 9.838], [0.0, 0.0, 8.64], [1.618, 0.934, 7.0]]}, "structure_after_dft": {"cell_A": [[3.237, 0.0, 0.0], [-1.618, 2.803, 0.0], [0.0, 0.0, 35.005]], "symbols": ["Mo", "S", "Se", "S", "Nb", "C", "Nb", "S", "S", "Nb", "C", "Nb", "S"], "positions_A": [[0.004, 0.004, 26.096], [0.004, 1.873, 24.574], [0.004, 1.873, 27.787], [0.0, 0.0, 21.573], [1.618, 0.934, 19.934], [0.0, 1.869, 18.736], [0.0, -0.0, 17.538], [1.618, 0.934, 15.897], [0.0, 0.0, 12.904], [1.618, 0.934, 11.263], [0.0, 1.869, 10.062], [0.0, 0.0, 8.865], [1.618, 0.934, 7.223]]}}, {"contact_thickness": "2 layers", "contact_strains": [0.0274, 0.0274], "area_A2": 117.94, "weight": 0.32, "values": {"electron_barrier_eV": 1.313, "hole_barrier_eV": 0.634, "work_function_of_slab_underside_eV": 5.928, "vacuum_level_change_on_adding_sheet_eV": -0.919, "rigid_work_of_separation_J_per_m2": 0.308, "spacing_between_outer_planes_A": 3.257}, "largest_force_eV_per_A": 0.007, "structure_from_learned_potential": {"cell_A": [[-3.237, 11.212, 0.0], [-8.092, -8.409, 0.0], [0.0, 0.0, 34.86]], "symbols": ["Mo", "S", "Se", "Mo", "S", "Se", "Mo", "S", "Se", "Mo", "S", "Se", "Mo", "S", "Se", "Mo", "S", "Se", "Mo", "S", "Se", "Mo", "S", "Se", "Mo", "S", "Se", "Mo", "S", "Se", "Mo", "S", "Se", "Mo", "S", "Se", "Mo", "S", "Se", "S", "S", "S", "S", "S", "S", "S", "S", "S", "S", "S", "S", "Nb", "Nb", "Nb", "Nb", "Nb", "Nb", "Nb", "Nb", "Nb", "Nb", "Nb", "Nb", "C", "C", "C", "C", "C", "C", "C", "C", "C", "C", "C", "C", "Nb", "Nb", "Nb", "Nb", "Nb", "Nb", "Nb", "Nb", "Nb", "Nb", "Nb", "Nb", "S", "S", "S", "S", "S", "S", "S", "S", "S", "S", "S", "S", "S", "S", "S", "S", "S", "S", "S", "S", "S", "S", "S", "S", "Nb", "Nb", "Nb", "Nb", "Nb", "Nb", "Nb", "Nb", "Nb", "Nb", "Nb", "Nb", "C", "C", "C", "C", "C", "C", "C", "C", "C", "C", "C", "C", "Nb", "Nb", "Nb", "Nb", "Nb", "Nb", "Nb", "Nb", "Nb", "Nb", "Nb", "Nb", "S", "S", "S", "S", "S", "S", "S", "S", "S", "S", "S", "S"], "positions_A": [[-10.22, 1.046, 26.179], [-10.214, 2.913, 24.646], [-10.222, 2.917, 27.856], [-11.842, 3.847, 26.171], [-11.849, 5.716, 24.643], [-11.846, 5.714, 27.854], [-13.468, 6.648, 26.173], [-13.472, 8.523, 24.655], [-13.467, 8.517, 27.86], [-8.603, 3.847, 26.172], [-8.607, 5.716, 24.642], [-8.607, 5.716, 27.855], [-10.228, 6.645, 26.173], [-10.232, 8.511, 24.648], [-10.225, 8.514, 27.858], [-11.846, 9.448, 26.18], [-11.838, 11.315, 24.657], [-11.839, 11.321, 27.86], [-6.992, 6.653, 26.172], [-6.988, 8.522, 24.642], [-6.989, 8.521, 27.854], [-8.609, 9.449, 26.171], [-8.605, 11.315, 24.643], [-8.604, 11.32, 27.854], [-10.221, 12.253, 26.175], [-10.22, 14.122, 24.643], [-10.222, 14.125, 27.855], [-3.757, 6.655, 26.178], [-3.745, 8.529, 24.653], [-3.753, 8.525, 27.859], [-5.371, 9.458, 26.173], [-5.366, 11.326, 24.642], [-5.37, 11.326, 27.853], [-6.989, 12.256, 26.168], [-6.994, 14.127, 24.641], [-6.992, 14.124, 27.854], [-8.608, 15.062, 26.171], [-8.609, 16.939, 24.645], [-8.611, 16.93, 27.856], [-0.01, -0.003, 21.296], [-1.61, 5.604, 21.29], [-2.424, 2.333, 21.298], [-3.241, -0.937, 21.299], [-4.047, -4.208, 21.3], [-4.052, 7.932, 21.292], [-4.852, 4.665, 21.297], [-5.666, 1.407, 21.298], [-6.47, -1.861, 21.295], [-7.279, -5.138, 21.3], [-8.097, 3.739, 21.299], [-8.907, 0.473, 21.289], [-9.98, 4.204, 19.707], [-8.358, -1.4, 19.704], [-1.073, 3.734, 19.705], [-1.89, 0.464, 19.706], [-5.937, 8.406, 19.706], [-2.701, 9.342, 19.704], [-3.504, 6.068, 19.705], [-4.312, 2.802, 19.706], [-5.124, -0.464, 19.706], [-5.931, -3.738, 19.707], [-6.742, 5.137, 19.707], [-7.552, 1.873, 19.705], [-0.54, 1.868, 18.546], [-2.159, 7.475, 18.546], [-2.965, 4.204, 18.546], [-3.777, 0.936, 18.546], [-4.588, -2.334, 18.547], [-4.59, 9.81, 18.546], [-5.396, 6.54, 18.547], [-6.204, 3.273, 18.546], [-7.014, 0.005, 18.546], [-7.821, -3.268, 18.547], [-8.632, 5.607, 18.548], [-9.444, 2.338, 18.546], [-0.003, -0.0, 17.388], [-1.619, 5.606, 17.388], [-2.428, 2.335, 17.387], [-3.239, -0.935, 17.387], [-4.048, -4.205, 17.388], [-4.048, 7.94, 17.388], [-4.856, 4.671, 17.388], [-5.666, 1.403, 17.387], [-6.474, -1.868, 17.388], [-7.283, -5.139, 17.388], [-8.094, 3.738, 17.388], [-8.903, 0.468, 17.388], [-9.98, 4.204, 15.799], [-8.361, -1.402, 15.799], [-1.079, 3.737, 15.799], [-1.888, 0.467, 15.799], [-5.934, 8.409, 15.799], [-2.697, 9.343, 15.799], [-3.506, 6.073, 15.799], [-4.316, 2.803, 15.799], [-5.125, -0.467, 15.799], [-5.934, -3.737, 15.799], [-6.743, 5.139, 15.799], [-7.552, 1.869, 15.799], [0.0, 0.0, 12.503], [-1.618, 5.606, 12.503], [-2.428, 2.336, 12.503], [-3.237, -0.934, 12.503], [-4.046, -4.204, 12.503], [-4.046, 7.942, 12.503], [-4.855, 4.672, 12.503], [-5.664, 1.402, 12.503], [-6.473, -1.869, 12.503], [-7.282, -5.139, 12.503], [-8.092, 3.737, 12.503], [-8.901, 0.467, 12.503], [-9.98, 4.204, 10.914], [-8.361, -1.402, 10.914], [-1.079, 3.737, 10.914], [-1.888, 0.467, 10.914], [-5.934, 8.409, 10.914], [-2.697, 9.343, 10.914], [-3.506, 6.073, 10.914], [-4.316, 2.803, 10.914], [-5.125, -0.467, 10.914], [-5.934, -3.737, 10.914], [-6.743, 5.139, 10.914], [-7.552, 1.869, 10.914], [-0.539, 1.869, 9.75], [-2.158, 7.475, 9.75], [-2.967, 4.204, 9.75], [-3.776, 0.934, 9.75], [-4.585, -2.336, 9.75], [-4.585, 9.811, 9.75], [-5.394, 6.54, 9.75], [-6.204, 3.27, 9.75], [-7.013, 0.0, 9.75], [-7.822, -3.27, 9.75], [-8.631, 5.606, 9.75], [-9.44, 2.336, 9.75], [0.0, 0.0, 8.592], [-1.618, 5.606, 8.592], [-2.428, 2.336, 8.592], [-3.237, -0.934, 8.592], [-4.046, -4.204, 8.592], [-4.046, 7.942, 8.592], [-4.855, 4.672, 8.592], [-5.664, 1.402, 8.592], [-6.473, -1.869, 8.592], [-7.282, -5.139, 8.592], [-8.092, 3.737, 8.592], [-8.901, 0.467, 8.592], [-9.98, 4.204, 7.0], [-8.361, -1.402, 7.0], [-1.079, 3.737, 7.0], [-1.888, 0.467, 7.0], [-5.934, 8.409, 7.0], [-2.697, 9.343, 7.0], [-3.506, 6.073, 7.0], [-4.316, 2.803, 7.0], [-5.125, -0.467, 7.0], [-5.934, -3.737, 7.0], [-6.743, 5.139, 7.0], [-7.552, 1.869, 7.0]]}, "structure_after_dft": {"cell_A": [[-3.237, 11.212, 0.0], [-8.092, -8.409, 0.0], [0.0, 0.0, 34.86]], "symbols": ["Mo", "S", "Se", "Mo", "S", "Se", "Mo", "S", "Se", "Mo", "S", "Se", "Mo", "S", "Se", "Mo", "S", "Se", "Mo", "S", "Se", "Mo", "S", "Se", "Mo", "S", "Se", "Mo", "S", "Se", "Mo", "S", "Se", "Mo", "S", "Se", "Mo", "S", "Se", "S", "S", "S", "S", "S", "S", "S", "S", "S", "S", "S", "S", "Nb", "Nb", "Nb", "Nb", "Nb", "Nb", "Nb", "Nb", "Nb", "Nb", "Nb", "Nb", "C", "C", "C", "C", "C", "C", "C", "C", "C", "C", "C", "C", "Nb", "Nb", "Nb", "Nb", "Nb", "Nb", "Nb", "Nb", "Nb", "Nb", "Nb", "Nb", "S", "S", "S", "S", "S", "S", "S", "S", "S", "S", "S", "S", "S", "S", "S", "S", "S", "S", "S", "S", "S", "S", "S", "S", "Nb", "Nb", "Nb", "Nb", "Nb", "Nb", "Nb", "Nb", "Nb", "Nb", "Nb", "Nb", "C", "C", "C", "C", "C", "C", "C", "C", "C", "C", "C", "C", "Nb", "Nb", "Nb", "Nb", "Nb", "Nb", "Nb", "Nb", "Nb", "Nb", "Nb", "Nb", "S", "S", "S", "S", "S", "S", "S", "S", "S", "S", "S", "S"], "positions_A": [[-10.216, 1.049, 26.009], [-10.209, 2.912, 24.477], [-10.218, 2.922, 27.69], [-11.838, 3.849, 25.992], [-11.848, 5.717, 24.471], [-11.844, 5.714, 27.685], [-13.465, 6.651, 25.998], [-13.47, 8.528, 24.494], [-13.466, 8.517, 27.698], [-8.598, 3.85, 25.995], [-8.605, 5.717, 24.467], [-8.604, 5.718, 27.685], [-10.226, 6.646, 25.996], [-10.235, 8.512, 24.481], [-10.22, 8.513, 27.692], [-11.843, 9.45, 26.012], [-11.837, 11.314, 24.496], [-11.834, 11.324, 27.699], [-6.99, 6.657, 25.994], [-6.987, 8.525, 24.469], [-6.987, 8.524, 27.684], [-8.608, 9.451, 25.994], [-8.606, 11.315, 24.469], [-8.598, 11.321, 27.684], [-10.217, 12.256, 26.0], [-10.217, 14.123, 24.471], [-10.218, 14.128, 27.686], [-3.754, 6.66, 26.009], [-3.74, 8.531, 24.49], [-3.752, 8.53, 27.697], [-5.368, 9.461, 25.996], [-5.362, 11.327, 24.465], [-5.368, 11.33, 27.681], [-6.986, 12.259, 25.986], [-6.992, 14.133, 24.467], [-6.991, 14.124, 27.683], [-8.605, 15.066, 25.993], [-8.606, 16.944, 24.476], [-8.612, 16.933, 27.69], [-0.01, -0.002, 21.22], [-1.609, 5.604, 21.208], [-2.423, 2.333, 21.223], [-3.24, -0.935, 21.224], [-4.045, -4.208, 21.227], [-4.05, 7.932, 21.211], [-4.85, 4.663, 21.221], [-5.665, 1.408, 21.222], [-6.468, -1.859, 21.217], [-7.278, -5.136, 21.225], [-8.097, 3.74, 21.226], [-8.907, 0.473, 21.207], [-9.981, 4.204, 19.641], [-8.359, -1.399, 19.636], [-1.075, 3.733, 19.638], [-1.891, 0.465, 19.638], [-5.939, 8.408, 19.639], [-2.702, 9.343, 19.636], [-3.505, 6.069, 19.637], [-4.312, 2.802, 19.638], [-5.125, -0.463, 19.638], [-5.933, -3.737, 19.642], [-6.743, 5.138, 19.642], [-7.551, 1.874, 19.639], [-0.539, 1.867, 18.466], [-2.158, 7.474, 18.464], [-2.965, 4.202, 18.465], [-3.776, 0.935, 18.465], [-4.586, -2.335, 18.467], [-4.588, 9.809, 18.465], [-5.395, 6.538, 18.467], [-6.203, 3.271, 18.467], [-7.012, 0.003, 18.465], [-7.82, -3.27, 18.466], [-8.631, 5.606, 18.469], [-9.442, 2.337, 18.466], [-0.001, 0.001, 17.295], [-1.618, 5.605, 17.294], [-2.427, 2.336, 17.295], [-3.237, -0.935, 17.296], [-4.046, -4.206, 17.297], [-4.047, 7.941, 17.295], [-4.856, 4.67, 17.296], [-5.664, 1.402, 17.295], [-6.471, -1.869, 17.295], [-7.281, -5.139, 17.296], [-8.093, 3.738, 17.297], [-8.901, 0.468, 17.294], [-9.98, 4.204, 15.712], [-8.361, -1.402, 15.712], [-1.079, 3.737, 15.712], [-1.888, 0.467, 15.712], [-5.934, 8.409, 15.712], [-2.697, 9.343, 15.712], [-3.506, 6.073, 15.712], [-4.316, 2.803, 15.712], [-5.125, -0.467, 15.712], [-5.934, -3.737, 15.712], [-6.743, 5.139, 15.712], [-7.552, 1.869, 15.712], [0.0, 0.0, 12.707], [-1.618, 5.606, 12.707], [-2.428, 2.336, 12.707], [-3.237, -0.934, 12.707], [-4.046, -4.204, 12.707], [-4.046, 7.942, 12.707], [-4.855, 4.672, 12.707], [-5.664, 1.402, 12.707], [-6.473, -1.869, 12.707], [-7.282, -5.139, 12.707], [-8.092, 3.737, 12.707], [-8.901, 0.467, 12.707], [-9.98, 4.204, 11.124], [-8.361, -1.402, 11.124], [-1.079, 3.737, 11.124], [-1.888, 0.467, 11.124], [-5.934, 8.409, 11.124], [-2.697, 9.343, 11.124], [-3.506, 6.073, 11.124], [-4.316, 2.803, 11.124], [-5.125, -0.467, 11.124], [-5.934, -3.737, 11.124], [-6.743, 5.139, 11.124], [-7.552, 1.869, 11.124], [-0.539, 1.869, 9.952], [-2.158, 7.475, 9.952], [-2.967, 4.204, 9.952], [-3.776, 0.934, 9.952], [-4.585, -2.336, 9.952], [-4.585, 9.811, 9.952], [-5.394, 6.54, 9.952], [-6.204, 3.27, 9.952], [-7.013, 0.0, 9.952], [-7.822, -3.27, 9.952], [-8.631, 5.606, 9.952], [-9.44, 2.336, 9.952], [0.0, 0.0, 8.782], [-1.618, 5.606, 8.782], [-2.428, 2.336, 8.782], [-3.237, -0.934, 8.782], [-4.046, -4.204, 8.782], [-4.046, 7.942, 8.782], [-4.855, 4.672, 8.782], [-5.664, 1.402, 8.782], [-6.473, -1.869, 8.782], [-7.282, -5.139, 8.782], [-8.092, 3.737, 8.782], [-8.901, 0.467, 8.782], [-9.98, 4.204, 7.199], [-8.361, -1.402, 7.199], [-1.079, 3.737, 7.199], [-1.888, 0.467, 7.199], [-5.934, 8.409, 7.199], [-2.697, 9.343, 7.199], [-3.506, 6.073, 7.199], [-4.316, 2.803, 7.199], [-5.125, -0.467, 7.199], [-5.934, -3.737, 7.199], [-6.743, 5.139, 7.199], [-7.552, 1.869, 7.199]]}}], "notes_on_the_results": {"notes": ["the sheet is polar, so its ionisation energy and affinity are those of the side that faces the contact; on the free sheet's far side the vacuum level differs from that side's by −0.74 eV, in r²SCAN"]}, "run_times": ["starting structure from the learned potential PET-MAD, 2 runs (13 to 159 atoms): 24 to 67 s each on 16 vCPUs (AMD EPYC).", "r²SCAN+rVV10 relaxation in our DFT code (13 atoms): 49 s on 16 vCPUs (AMD EPYC).", "r²SCAN+rVV10 single point in our DFT code (13 atoms): 38 s on 16 vCPUs (Intel Xeon).", "r²SCAN+rVV10 single points on the whole and its two parts in our DFT code (13 atoms): 48 s on 16 vCPUs (Intel Xeon).", "r²SCAN+rVV10 relaxation in our DFT code (159 atoms): 1,929 s on 60 vCPUs (AMD EPYC).", "r²SCAN+rVV10 single point in our DFT code (159 atoms): 729 s on 60 vCPUs (Intel Xeon).", "r²SCAN+rVV10 single points on the whole and its two parts in our DFT code (159 atoms): 563 s on 60 vCPUs (Intel Xeon)."]}